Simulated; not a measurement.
{"formula": "Y3Al5O12", "space_group": "Ia-3d", "property": "the electronic and static permittivities, Born charges and optical vibrations at Γ", "method": {"name": "the dielectric response, starting from the crystal as relaxed in PBE0", "program": "our DFT code", "run_in": "PBE0", "as_run": ["Our DFT code calculated the response to a field and the vibrations at Γ by perturbation theory in PBE0, for the relaxed crystal. The force constants come from a coarser k-mesh than usual, and are corrected by the change that r²SCAN shows between the two."], "by_quantity": ["birefringence: PBE0, of the electrons alone, at long wavelengths; in size", "refractive index: PBE0, of the electrons alone, at long wavelengths"], "in_general": "Perturbation theory gives the electronic permittivity and, except in most magnets, the Born charges. Where it can't take the ground state's functional, another stands in. Harmonic vibrations give the ions' part. Against measurements, r²SCAN's electronic permittivity was typically 5% off (HSE06's 2%), at worst 31% high or 66% low, and the top frequency 3%. Across 120 crystals, r²SCAN's static permittivity was typically 4% off below 20, and 21% above. Our DFT code gives the electrons' response and force constants. A repeat uses VASP. Our own scripts take slopes where runs give only forces or Berry phases, impose symmetry and sum rules, find the modes, and apply Gonze and Lee's formulas."}, "notes": ["Our DFT code calculated the response to a field and the vibrations at Γ by perturbation theory in PBE0, for the relaxed crystal. The force constants come from a coarser k-mesh than usual, and are corrected by the change that r²SCAN shows between the two."], "values": {"electronic_permittivity": 3.29, "static_permittivity": 11.1, "refractive_index": 1.813, "birefringence": 0, "lowest_optical_vibration_at_Γ_in_cm⁻¹": 119, "highest_vibration_at_Γ_without_the_longitudinal_shift_in_cm⁻¹": 871, "highest_vibration_at_Γ_with_the_longitudinal_shift_in_cm⁻¹": 871}, "structure": {"cell": {"a": 11.994}, "sites": [["Y", "24c", 0.125, 0, 0.25], ["Al", "16a", 0, 0, 0], ["Al", "24d", 0.375, 0, 0.25], ["O", "96h", 0.0304, 0.0504, 0.6491]], "relaxed_in": "PBE0", "starting_structure": "a measured one from the Crystallography Open Database"}, "notes_on_the_results": {"notes": ["Electronic permittivity ε∞, with the ions held: 3.29. Well below the gap and above the vibrations, the mean gives a refractive index of 1.813.", "Born charges in e, as means over directions: Y +3.65, Al1 +3.03, Al2 +2.69 (principal values +2.52, +2.52 and +3.02), O −2.09 (principal values −2.27, −2.08 and −1.93).", "Static permittivity, with the ions free and the cell held: 11.1. Of the 7.83 that the ions add to the mean, 1.77 comes from the vibration at 159 cm⁻¹ (kinetic energy 60% Y, 21% O and 19% Al), 1.21 from that at 453 cm⁻¹ (74% Al and 23% O) and 0.87 from that at 432 cm⁻¹ (63% O and 36% Al). The lowest vibration that adds 0.1 or more is at 119 cm⁻¹ (83% Y and 10% O), and adds 0.11. The polar vibrations' mean frequency, weighted by what each adds and taken over inverse squares, is 251 cm⁻¹.", "Optical vibrations at Γ, without the longitudinal shift, run from 119 to 871 cm⁻¹, and number 237. The lowest one's kinetic energy is 83% Y and 10% O, and the highest one's 58% O and 42% Al. With the field that a long polar wave brings, the polar vibrations reach 861 cm⁻¹ at most, so the highest frequency is still the 871 of one that isn't polar."]}, "run_times": {"this_calculation": ["Our DFT code, PBE0 DFPT Γ-point phonons with their ground state (80 atoms, 2×2×2 k-mesh): 2.6 h on 32 vCPUs (Intel Xeon).", "Our DFT code, r²SCAN DFPT Γ-point phonons with their ground state, 2 runs (80 atoms): 1.7 min (2×2×2 k-mesh) and 2.1 min (3×3×3 k-mesh) on 16 vCPUs.", "Our DFT code, PBE0 single point (80 atoms, 2×2×2 k-mesh): 1.8 min on 16 vCPUs (Intel Xeon).", "Our DFT code, PBE0 DFPT permittivity and Born charges with their ground state (80 atoms, 2×2×2 k-mesh): 5.9 min on 32 vCPUs (AMD EPYC).", "Together these used 86 vCPU-hours."]}}